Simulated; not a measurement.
{"formula": "FrAmSe4", "space_group": "P4/nbm", "property": "relaxed structure and formation energy", "method": {"name": "r²SCAN+rVV10", "program": "dft", "known_error": "On compounds of Pa to Cm in our tests, with or without rVV10, it missed over 50 measured formation enthalpies by 0.07 to 0.08 eV per atom and 147 volumes by 2.2% on average."}, "notes": ["DFT took every step of the relaxation. No distortion of lower symmetry was looked for, except any that an order of spins or orbitals brings, so the crystal may be unstable against one.", "The values with spin–orbit coupling rest on a further run, with no atom moved and the spins started along c. All the others leave it out. With Pa to Cm we haven't tested the coupling's effect on the formation energy against measurement, and it can differ much between functionals and between programs.", "The hull is built from a list of measured and predicted phases of these elements, in the same method. Most of those were relaxed by a learned potential and then loosely by DFT, which in a few left the potential's cell as it was.", "The density takes Am's mass number as 243.", "The states at the Fermi level are averaged over about 0.1 eV.", "Our list of phases has no other structure of this formula, so none was compared.", "Nearly all the compounds of Am and Fr from which the hull is built are copies of like elements' compounds, so a missing competing phase is likelier than usual.", "A partly filled 5f shell has several states in r²SCAN, and a calculation can end in one that is up to 0.1 eV per atom above the lowest, with another gap and another ranking of the magnetic orders. In our tests against measurement, r²SCAN bound trivalent americium too weakly, by about 0.8 eV for each Am atom, and tetravalent by 0.4. So it can make americium divalent where it really isn't.", "The moments on americium are the spins alone, without the orbital moment. In trivalent americium, the usual kind, the orbital moment cancels the spin, so americium may really have no moment.", "Francium and americium have no stable isotopes, so this crystal is radioactive.", "r²SCAN puts the filled 5f levels of americium too high and the empty ones too low, which can close a gap, and then makes its magnetic order unreliable.", "r²SCAN+rVV10 can give a metal moments that are too large, or that the real one lacks, and can choose the wrong order."], "caution": "Some of these results are doubtful; see the notes after them.", "values": {"formation_energy_eV_per_atom": -1.199, "energy_above_hull_meV_per_atom": 2, "band_gap_eV": 0.0, "states_at_fermi_level_per_eV_per_atom": 0.39, "unenhanced_sommerfeld_coefficient_mJ_per_K2_per_mol_of_atoms": 0.91, "density_g_per_cm3": 7.08, "volume_Å3_per_atom": 30.55, "magnetic_order": "ferromagnetic", "kind_of_order_is_decided_in_this_method": false, "net_moment_μB_per_formula_unit": 6.05, "formation_energy_with_spin_orbit_eV_per_atom": -1.215, "band_gap_with_spin_orbit_eV": 0.0, "states_at_fermi_level_with_spin_orbit_per_eV_per_atom": 0.56, "dimensions_of_bonding": 3, "is_polar": false, "nearest_neighbours_Å": {"Se–Se": 2.39, "Am–Se": 3.03, "Fr–Se": 3.75}, "neighbours": {"Fr": "8 Se at 3.75 Å", "Am": "8 Se at 3.03 Å [AmSe₈ square antiprism]", "Se": "1 Se at 2.39 Å, 2 Am at 3.03 Å and 2 Fr at 3.75 Å"}, "lowest_mixture_of_other_formulas": [{"formula": "AmSe2", "space_group": "P2_1/c", "share_of_atoms": 0.5, "formation_energy_eV_per_atom": -1.591, "structure_is_by_analogy": true}, {"formula": "Fr2Se5", "space_group": "P2_12_12_1", "share_of_atoms": 0.292, "formation_energy_eV_per_atom": -0.707, "structure_is_by_analogy": true}, {"formula": "Fr2Se3", "space_group": "Cmc2_1", "share_of_atoms": 0.208, "formation_energy_eV_per_atom": -0.955, "structure_is_by_analogy": true}], "energy_above_that_mixture_meV_per_atom": 2}, "structure": {"origin_choice": 2, "cell": {"a": 6.299, "c": 9.239}, "sites": [["Fr", "2a", 0.25, 0.25, 0], ["Am", "2b", 0.25, 0.25, 0.5], ["Se", "8m", 0.1159, 0.8841, 0.3072]], "relaxed_in": "r²SCAN+rVV10", "before_relaxation": {"source": "a guess, made by putting other elements into another crystal's structure, with its cell estimated from like compounds, by learned potentials and a fit to DFT's volumes", "space_group": "P4/nbm", "origin_choice": 2, "cell": {"a": 6.451, "c": 9.164}, "sites": [["Fr", "2a", 0.25, 0.25, 0], ["Am", "2b", 0.25, 0.25, 0.5], ["Se", "8m", 0.1153, 0.8847, 0.3071]]}}, "notes_on_the_results": {"notes": ["Through its 8 Se, Am shares edges with 4 Am. That count leaves out Fr.", "The formation energy is relative to bcc Fr (a calculated form, as the solid has never been made), double hcp Am (antiferromagnetic in r²SCAN+rVV10, unlike the real metal) and trigonal Se.", "The relaxed crystal is itself among the listed phases, one built by analogy with a form of CsSmSe₄.", "The magnetic order is undecided, since the lowest states are too close to rank with confidence.", "Spin–orbit coupling's change in the states at the Fermi level is so large that it may come from a sharp peak in the density of states, and is then unreliable."]}, "run_times": {"relaxation_and_ground_state": ["r²SCAN+rVV10 single point, 6 runs (12 atoms, spin-polarised): from 54 s (36 k-points) to 2.9 min (64 k-points, light settings) on 4 vCPUs (Intel Xeon), summing to 13 min.", "r²SCAN+rVV10 single point, 18 runs (spin-polarised): from 22 s (12 atoms, 192 k-points, light settings) to 21 min (48 atoms, 64 k-points) on 16 vCPUs, summing to 66 min.", "r²SCAN+rVV10 relaxation, 5 runs (spin-polarised): from 3.1 min (12 atoms, 96 k-points, 6 steps) to 8.8 min (48 atoms, 25 k-points, 5 steps) on 16 vCPUs, summing to 27 min.", "r²SCAN+rVV10 single point with band energies, 2 runs (12 atoms, 256 k-points, spin-polarised): 93 s (bands at 25 k-points) and 1.7 min (bands at 72 k-points) on 16 vCPUs (Intel Xeon).", "r²SCAN+rVV10 single point with density of states (12 atoms, 64 k-points, 512-point k-mesh for the density of states, spin-polarised): 58 s on 16 vCPUs (Intel Xeon).", "r²SCAN+rVV10+SOC single point with density of states (12 atoms, 64 k-points, 512-point k-mesh for the density of states): 10 min on 16 vCPUs (Intel Xeon).", "Together these used 30 vCPU-hours."]}}